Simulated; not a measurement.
{"formula": "Er2CdS4", "space_group": "Fd-3m", "property": "relaxed structure and ground state", "method": {"name": "B3LYP", "program": "our DFT code", "in_general": "The crystal is relaxed with density functional theory in our DFT code, a plane-wave PAW code, using B3LYP, a hybrid functional that was fitted to molecules, with a fifth of exact exchange, with spin. DFT starts from a learned potential's guess (PET-MAD or PET-OMat) where that lies near the starting structure, and from the starting structure too where the guess goes far. A few collinear magnetic orders are tried wherever a moment survives, and the relaxation keeps the starting symmetry unless such an order lowers it. All this is at 0 K, for perfectly ordered crystals, without zero-point energy, spin–orbit coupling, a Hubbard U or long-range dispersion forces. Here r²SCAN relaxes each crystal first and searches its magnetic orders. B3LYP then relaxes it again on a coarser k-mesh, and its energy is corrected to the usual mesh by the change that r²SCAN shows between the two. In HSE06, where we tested it, that leaves an error of about 2 meV per atom in an insulator, and up to 20 in a metal. Where both functionals give a crystal no moments and a gap of over 0.15 eV, and r²SCAN shows that the coarser mesh displaces its structure, that is corrected in the same way.", "caveats": ["Holding 4f in the core can leave false steps in formation energy against La and Lu, which keep it in the valence. We haven't measured them in B3LYP. A frozen 4f shell overstates the lanthanides' contraction. In our r²SCAN tests against measured cells, insulators' volumes were typically 2% too large with Pr or Nd and 1 to 2% too small with Dy to Tm, against 0.5% too large with Y, La or Lu.", "Our PAW files hold the 4f electrons of Er in the core, as those of a trivalent ion, so its 4f moments and levels are left out unless a method treats that shell by name."]}, "notes": ["Er is calculated as trivalent, with its 4f electrons held in the core, so their moment and levels are left out. Its PAW file is pslibrary's, regenerated by Quantum ESPRESSO 7.5's atomic code with an added f projector that was set by agreement with VASP.", "Holding 4f in the core can leave false steps in formation energy against La and Lu, which keep it in the valence. We haven't measured them in B3LYP. A frozen 4f shell overstates the lanthanides' contraction. In our r²SCAN tests against measured cells, insulators' volumes were typically 2% too large with Pr or Nd and 1 to 2% too small with Dy to Tm, against 0.5% too large with Y, La or Lu."], "values": {"volume_Å3_per_atom": 25.8, "density_g_per_cm3": 5.29, "band_gap_eV": 2.47, "least_direct_gap_eV": 2.47, "magnetic_order_without_4f_moments": "none"}, "structure": {"origin_choice": 2, "cell": {"a": 11.306}, "sites": [["Er", "16c", 0, 0, 0], ["Cd", "8b", 0.375, 0.375, 0.375], ["S", "32e", 0.2419, 0.2419, 0.2419]], "relaxed_in": "B3LYP", "starting_structure": "a measured one from the Crystallography Open Database", "before_relaxation": {"space_group": "Fd-3m", "origin_choice": 2, "cell": {"a": 11.1}, "sites": [["Er", "16c", 0, 0, 0], ["Cd", "8b", 0.375, 0.375, 0.375], ["S", "32e", 0.2409, 0.2409, 0.2409]]}}, "measured": ["Measured at an unlisted temperature: a = 11.100 Å (Tomas et al., Materials Research Bulletin 13, 857, 1978; COD 1525393). The relaxed volume is 5.7% larger. In the measured cell, the relaxed fractional coordinates put every atom within 0.02 Å of its measured place."], "notes_on_the_results": {"notes": ["Relaxed Er₂CdS₄: space group Fd-3m, 14 atoms in the primitive cell, 25.80 Å³ per atom, 5.29 g/cm³", "Neighbours: Er has 6 S at 2.74 Å [ErS₆ octahedron, angles 86 to 94°]. Cd has 4 S at 2.61 Å [CdS₄ tetrahedron]. S has 1 Cd at 2.61 Å and 3 Er at 2.74 Å. The shortest Er–Er distance is 4.00 Å.", "Formation energy: −1.974 eV per atom, from hcp Er (space group P6_3/mmc), hcp Cd (space group P6_3/mmc) and orthorhombic S₈ (space group Fddd).", "Magnetism: no moments. Er's 4f moment is left out, since its 4f electrons are held in the core.", "r²SCAN had relaxed the crystal to 24.78 Å³ per atom.", "Band gap (B3LYP): 2.47 eV, direct, at Γ. On this structure r²SCAN's gap is 1.60 eV, and direct."]}, "run_times": {"this_calculation": ["Our DFT code, r²SCAN single point, 4 runs (14 atoms): from 9 s (16 k-points) to 27 s (3×3×3 k-mesh, spin-polarised) on 4 vCPUs (Intel Xeon), summing to 63 s.", "Our DFT code, r²SCAN relaxation (14 atoms, 3×3×3 k-mesh, 5 steps): 19 s on 4 vCPUs (Intel Xeon).", "Our DFT code, B3LYP relaxation (14 atoms, 16 k-points, 5 steps): 96 s on 16 vCPUs (Intel Xeon).", "Our DFT code, r²SCAN single point with band energies, 2 runs (14 atoms, 3×3×3 k-mesh): 17 s (bands at 20 k-points) and 24 s (bands at 2 k-points) on 4 vCPUs (Intel Xeon).", "Our DFT code, B3LYP single point (14 atoms, 3×3×3 k-mesh): 12 s on 16 vCPUs (AMD EPYC).", "Together these used 37 vCPU-minutes."]}}